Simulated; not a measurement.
{"formula": "TeO2", "space_group": "P4_12_12", "property": "core-level binding energy in X-ray photoemission", "of": {"line": "Te 3d5/2"}, "method": {"name": "HSE06 without the valence electrons' spin–orbit coupling, with a core electron taken out of one atom in a supercell of 48 atoms, and the valence electrons relaxed (ΔSCF)", "program": "dft", "known_error": "In our tests without moments, this calculation in HSE06 put 15 measured lines of elements past Ti too low by 0.4 to 2.8 eV, so only differences between one element's crystals should be set against measurements."}, "notes": ["The hole leaves the supercell charged. The DFT code adds 0.46 eV for its periodic images, with the electrons' permittivity of 4.8 to 5.4 that it gives in r²SCAN.", "Counted from the valence band's top, an energy tells as much of that top as of the atom's charge, and a spectrum that is counted from the Fermi level would lie higher.", "The energies are the calculation's own, with no measured line to set their scale. In the supercell, the DFT code's search for a lower state of the electrons was off. Satellites, vibrations and surfaces are left out.", "The remaining notes are on the crystal's structure and ground state.", "The gap in r²SCAN is typically 20 to 30% too narrow, by our tests."], "values": {"binding_energy_from_the_valence_band_top_eV": 570.96, "counted_from": "the valence band's top"}, "structure": {"cell": {"a": 4.845, "c": 7.704}, "sites": [["Te", "4a", 0.0299, 0.0299, 0], ["O", "8b", 0.1389, 0.262, 0.184]], "relaxed_in": "r²SCAN", "starting_structure": "a calculated one from the Materials Project"}, "ground_state": {"method": "r²SCAN", "program": "dft", "energy_above_hull_meV_per_atom": 0, "magnetic_order": "none"}, "notes_on_the_results": {"notes": ["The same calculation in plain r²SCAN gives 573.99 eV. Part of that difference is the core's own, and alike in all of the element's crystals.", "The remaining notes are on the crystal's structure and ground state.", "The crystal's relaxation began in space group P2_12_12_1 with 12 atoms in the primitive cell, and ended within 0.03 Å of the higher symmetry of space group P4_12_12."]}, "run_times": {"this_property": ["HSE06 single point (12 atoms, 32 k-points): 27 s on 16 vCPUs (Intel Xeon).", "r²SCAN DFPT permittivity and Born charges with their ground state (12 atoms, 75 k-points, further k-points of its own for the field's response): 7 s on 16 vCPUs (AMD EPYC).", "pydefect, image-charge correction: 1 s on 4 vCPUs (AMD EPYC).", "HSE06 ΔSCF core-level binding energy from a ground state and a spin-polarised core-hole run (48 atoms, 8 k-points): 41 min on 16 vCPUs (AMD EPYC).", "r²SCAN single point (12 atoms, 32 k-points): 7 s on 4 vCPUs (Intel Xeon).", "r²SCAN ΔSCF core-level binding energy from a ground state and a spin-polarised core-hole run (48 atoms, 8 k-points): 63 s on 16 vCPUs (AMD EPYC).", "Together these used 11 vCPU-hours."]}}